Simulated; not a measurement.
{"formula": "BaAu3Si", "space_group": "R3m", "property": "Bader charges", "method": {"name": "r²SCAN, with Bader's analysis of the density", "program": "our DFT code", "known_error": "In our tests on over 100 crystals, our DFT code's and VASP's mean charges of an element differed by 0.01 e in the median, and by about 0.3 e at most, in perchlorates, where our DFT code's match a calculation with all the electrons."}, "notes": ["A Bader charge is not an oxidation state: in a salt it's usually smaller, and in an alloy it also counts how the atoms share the space.", "Our own script averages the atoms' charges, and gives any maximum of the density on a bond between two like atoms of a non-metal or metalloid to those atoms.", "Electrons between the atoms, as in an electride, count as an atom's unless the density has a maximum there.", "The values leave out spin–orbit coupling."], "values": {"mean_charges_e": {"Ba": 1.4, "Au": -0.78, "Si": 0.95}, "mean_basin_volumes_Å3": {"Ba": 25.2, "Au": 26.4, "Si": 12.1}}, "structure": {"cell": {"a": 6.799, "c": 8.737}, "sites": [["Ba", "3a", 0, 0, 0], ["Au", "9b", 0.1405, 0.8595, 0.3588], ["Si", "3a", 0, 0, 0.5941]], "relaxed_in": "r²SCAN", "starting_structure": "a calculated one from the Alexandria database"}, "ground_state": {"method": "r²SCAN", "program": "our DFT code", "energy_above_hull_meV_per_atom": 0, "magnetic_order": "none"}, "run_times": {"this_property": ["Our DFT code, r²SCAN single point with Bader charges (5 atoms, 864 k-points): 22 s on 4 vCPUs (AMD EPYC)."]}}